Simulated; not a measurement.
{"formula": "YSc3O6", "space_group": "P2_1/m", "property": "point defect", "of": {"defect": "Zr on Y's site"}, "method": {"name": "r²SCAN supercell at one k-point, searched from several starting structures in PBEsol, corrected for its size, and set against HSE06's band edges", "program": "VASP 6.6.1, with our DFT code for the band edges and the permittivity, and pydefect 0.10.1 for the correction", "known_error": "Twenty donors' levels were 0.15 eV from measured ones on average, but the seven deeper than 0.1 eV were 0.4 off and the worst 1.4; formation energies were 0.5 eV off for Schottky and Frenkel pairs, nearly all in halides, and a like calculation of neutral oxygen vacancies was 0.8 eV off."}, "notes": ["Charges from +1 to −1 were calculated, in a supercell of 80 atoms whose images lie 10.2 Å apart. There, at one mean-value k-point, away from Γ, VASP relaxed eight defect structures with PBEsol, and then, with r²SCAN, the best at each charge that the defect held. A relaxation stops, often at its first step in the second functional, once it is predicted to gain under 4 meV more in the first or 8 meV in the second, and that gain is counted. One that runs out of steps may have up to 50 meV left. The size correction (after Kumagai and Oba) uses a static permittivity of 18 to 22 by axis.", "The remaining notes are on the crystal's structure and ground state.", "The gap in r²SCAN is typically 20 to 30% too narrow, by our tests."], "caution": "Some of these results are doubtful; see the notes after them.", "structure": {"cell": {"a": 8.65, "b": 3.183, "c": 8.791, "beta": 108.04}, "sites": [["Y", "2e", 0.0567, 0.25, 0.1948], ["Sc", "2e", 0.1676, 0.25, 0.5907], ["Sc", "2e", 0.4519, 0.25, 0.3308], ["Sc", "2e", 0.677, 0.25, 0.0091], ["O", "2e", 0.1179, 0.25, 0.9559], ["O", "2e", 0.3975, 0.25, 0.5584], ["O", "2e", 0.465, 0.25, 0.102], ["O", "2e", 0.7219, 0.25, 0.7703], ["O", "2e", 0.7949, 0.25, 0.2573], ["O", "2e", 0.9243, 0.25, 0.5924]], "relaxed_in": "r²SCAN", "starting_structure": "a calculated one from the Alexandria database"}, "values": {"host_band_gap_eV": 4.27, "stable_charges": [1, 0], "further_charges_may_be_stable": true, "transition_levels": [{"charges": "+1/0", "above_valence_band_eV": 3.72, "below_conduction_band_eV": 0.55, "kind": "electron localised at the defect"}], "formation_energy_with_fermi_level_at_valence_band_top_eV": {"+1": -3.34, "0": 0.38, "-1": 5.39}, "formation_energy_with_fermi_level_in_mid_gap_eV": -1.2, "growth_for_these_energies": {"favours_the_defect": "most", "chemical_potentials_from_elements_at_0_K_eV": {"Zr": -0.2, "Y": -1.28}, "in_equilibrium_with": ["the phases into which the crystal would decompose, in its place", "solid Sc₂O₃ from the Materials Project", "solid ZrO (structure by analogy)", "solid Y₄Zr₃O₁₂ from the Materials Project"]}, "unpaired_electrons": {"+1": 0, "0": 1}, "capture_of_a_carrier": {"charge_before": 0, "captures": "hole", "zero_phonon_line_eV": 3.72, "relaxation_energy_eV": 0.84, "mean_phonon_energy_meV": 63, "huang_rhys_factor": 13.3, "classical_barrier_to_nonradiative_capture_eV": 2.48, "emission_peak_if_radiative_eV": 2.88, "emission_width_at_300_K_eV": 0.59}}, "ground_state": {"method": "r²SCAN", "program": "our DFT code", "energy_above_hull_meV_per_atom": 42, "magnetic_order": "none"}, "notes_on_the_results": {"notes": ["Aligned by the mean electrostatic potential, HSE06's valence-band top lies 0.70 eV below r²SCAN's, and its conduction-band bottom 0.37 eV above r²SCAN's, whose gap is 3.20 eV with the supercell's settings. Unless it is said below, a deep level stays put while those edges move, so its depth changes by that edge's shift.", "At the level (+1/0) the electron is localised on a single Zr (one with 8 O neighbours). Its energy is taken from the orbital that it fills, in the distorted cell with that orbital empty, since r²SCAN would spread it out, and moves with the conduction-band bottom from r²SCAN to HSE06. It isn't known whether the defect can turn negative, since no starting structure put a second electron into the first one's distortion.", "At a charge of +1, it has 8 O at 2.13 to 2.39 Å, where Y had 8 O at 2.31 to 2.49 Å. At a charge of 0 the defect has the localised electron. 55% of its orbital is on one Zr, with 7% on one Sc nearby. The Zr's 8 bonds to O, of 2.13 to 2.39 Å, change by between −0.04 and +0.11 Å.", "These energies put the crystal 42 meV per atom above its competing phases of other formulas, so it is taken as level with them, which narrows the chemical potentials' range or fixes them.", "At a charge of 0 the defect can capture a hole from the valence-band top, which frees 3.72 eV. The atoms then move, by 1.4 amu^½ Å in mass-weighted distance, and give 0.84 eV to phonons, so the emission peaks at 2.88 eV. Of that relaxation, 0.35 eV is the correction for the cell's size, mostly for the ions' polarisation beyond it. The motion and its forces are only those within the cell. By the forces that set off that motion, the phonons' mean energy is 63 meV, and so the Huang–Rhys factor is 13. That makes the band 0.54 eV wide at half its height in the cold, and 0.59 eV at 300 K. The two states' parabolas cross 2.5 eV up, which is the classical barrier to capture without light. Any error in HSE06's gap passes into these energies. Stiff modes rule the phonons' mean energy, so the Huang–Rhys factor is a lower bound. The hole is taken from its band's edge, though by this method it first traps itself in this crystal, by 0.32 eV, which would lower the zero-phonon line by as much. In our tests in GaN, this method's emission peaks were 0.15 to 0.9 eV too low.", "Where Zr has a partly filled d or f shell, its levels are less sure, since r²SCAN misplaces such a shell. At a charge of −1 the extra electrons spread widely from each of the search's usual starting structures that settled in PBEsol, whose conduction band lies too low. So four distorted starting structures were relaxed again at a k-point where that band lies 0.21 eV higher. The lowest structure that kept those electrons localised gave no such state back at the usual k-point, with its atoms held. A DX centre isn't ruled out.", "O₂ is taken as no richer than at 1000 K and 1 bar, and all else is at 0 K. With the Fermi level less than 3.34 eV above the valence-band top its energy is below zero, so it would form until it had pushed the Fermi level back.", "At a charge of −1, where it isn't stable, the last carriers may be the band's own, which only so small a cell holds near the defect. Only the nearest neighbours are listed, so longer bonds may be left out. HSE06 often makes so wide a gap too narrow, by a few tenths of an eV or, in the widest, by over 2 eV, so levels may lie further from one edge or both than is given, and one just inside the true gap may be missed. The edges' error also passes into the formation energies of charged states, and of those with a shallow or localised carrier."]}, "run_times": {"this_property": ["Our DFT code, r²SCAN single point (20 atoms, 48 k-points): 11 s on 4 vCPUs (Intel Xeon 6975P-C).", "Our DFT code, HSE06 single point (20 atoms, 30 k-points): 38 s on 16 vCPUs (Intel Xeon).", "Our DFT code, r²SCAN single point with band energies (20 atoms, 84 k-points, bands at 4 k-points): 5 s on 16 vCPUs (AMD EPYC).", "Our DFT code, r²SCAN DFPT Γ-point phonons, permittivity and Born charges with their ground state (20 atoms, 48 k-points, further k-points of its own for the field's response): 5 s on one H100 GPU.", "pydefect, finite-size charge corrections, 15 runs: 2 to 3 s each on 4 vCPUs, summing to 37 s.", "Its runs, timed or not, include those on the perfect crystal, and any on an element, but not those behind its hull of competing phases."]}}